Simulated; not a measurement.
{"title": "Selective deposition: binding and first reactions of pyridine on methylated amorphous SiO₂ (a model of SiOCH), with 2.8 Si–CH₃ and 1.4 OH per nm²", "notation": "py is pyridine.", "series": [{"series": "Selective deposition: pyridine on each surface", "what_changes": "the surface"}, {"series": "Selective deposition: each inhibitor on methylated amorphous SiO₂ (a model of SiOCH), with 2.8 Si–CH₃ and 1.4 OH per nm²", "what_changes": "the inhibitor"}], "method": {"slab": "The slab was cut from a glass that the learned potential PET-MAD-S 1.6 quenched from the melt, and that r²SCAN+rVV10 relaxed to zero stress. Its lower part is held, and the cut bonds there are capped with H or OH. That potential chose which silanols to condense, and CH₃ then took the place of four of the six OH that were left. One OH lies in the open, and the other is sheltered, on a Si that also bears a CH₃. r²SCAN+rVV10 relaxed that, and found none of a learned potential's annealed forms lower. For this record DFT relaxed all but the 34 held atoms of the slab's 109 (Si₂₉C₄H₂₀O₅₆), in a periodic cell of 12.05 by 12.04 Å at 91° (1.45 nm²) that is 30 Å high.", "dft": "Plane-wave PAW DFT, with a cutoff of 540 eV (around which the plane waves fade out), the Γ point alone, Gaussian smearing of 0.01 eV and a dipole correction. Each gas is one molecule in a box, at the same cutoff. Structures were converged on r²SCAN+rVV10's own forces, to 0.03 eV/Å unless a doubt says otherwise, by our optimiser, in which a learned potential only chooses the next point. Each energy is then a single point with a search for lower electronic states, magnetic ones included. The values in HSE06-D3(BJ), optB88-vdW, rev-vdW-DF2 and ωB97M-V are such single points on r²SCAN+rVV10's structures, and not those methods' own minima or saddles.", "search_for_poses": "Poses of the whole molecule were proposed by the learned potential PET-MAD-S 1.6.0 and another learned potential, from 240 starts and by brief heating. DFT relaxed 6 of the lowest. The bound state is the lowest that stayed whole, of those and of the reactions' own starts, and a lower one may exist.", "search_for_reactions": "None of the sorts of reaction that we search suits this molecule and face, so only its binding was calculated. That doesn't show that it can't react.", "states": "All of these are r²SCAN+rVV10's, unless a key names another method. An atom's number is its place in the cell, and a bonded neighbour is any atom within about 1.3 times the sum of the covalent radii, which at a saddle can be a mere contact. An imaginary wavenumber is from DFT's curvature along a direction that the optimiser's model gave, so its size is a lower limit. A slab's gap and edges are those of the whole thin slab at its k-points, surface states and underside included, so they aren't the material's own. Where a molecule has no bound empty level, its LUMO is a state of its box. The dipole is the whole cell's, and is positive where its positive end is on top. Positions are those of the molecule and the atoms that hold it, with the vacuum along +z."}, "known_errors": ["This method's transition states missed our check against measurements: r²SCAN+rVV10 put 18 of 19, mostly of small molecules on silicon and metals, lower against the gas than experiments do, and was off by 0.38 eV on average (76% of their mean size, or 3.7 decades in a rate at 250 °C), and rev-vdW-DF2 by 0.30 eV (59%). A second check judged r²SCAN+rVV10's mean errors by pass marks that we fixed beforehand. Its measurements are mostly of small molecules, and its desorptions mostly of weakly bound ones, near 200 K. The 55 free-energy barriers to desorption from metals were 22% off, mostly too high, which passes, but is no better than guessing one value for all (rev-vdW-DF2 was 30% off, mostly too low, and misses). Without Au and Ag r²SCAN+rVV10's error is 32%, which would miss. The 31 on bare oxides and graphite were 18% off, which passes (rev-vdW-DF2 was 29% off, and misses). The 20 prefactors of desorption were 1.5 decades off, mostly too high, which only just passes, but is no better than guessing one value for all. The 16 free-energy barriers to a first reaction on metals were 26% off, mostly too low, which misses (rev-vdW-DF2 was 26% off, mostly too low, and misses). The 14 free-energy barriers to a layer's decomposition on metals were 51% off, mostly too high, which misses, and is no better than guessing one value for all (rev-vdW-DF2 was 50% off, and misses). The worst was four times too high, in a perfect layer that left its fragments no free site, and 3 more layers gave no value. The 10 chances that a precursor reacts at a collision were 4.2 decades off, too high in 8, which misses, and is no better than guessing one value for all (rev-vdW-DF2 was 4.0 decades off, too high in 8, and misses). About half of those references are our estimates from the dose that saturates a face, whereas the calculation is for its best site. The 12 chances that H₂ or CH₄ reacts at a collision with a metal were 1.6 decades off, too high in 12, which passes (rev-vdW-DF2 was 1.0 decades off, too high in 10, and passes). The 43 full layers' densities were 27% off, which misses. On metals the outcome was right for 42 of 43 molecules that react on heating, and 18 of 27 that leave whole, which misses. Another 5 of its slowest cases hadn't ended. No rate was checked for a precursor of Mo, Ru or Hf, on a native oxide, or for any precursor on a layer.", "In r²SCAN+rVV10, 39 bound states moved by 0.02 eV on average (1% of the binding), and by 0.2 eV at most. The tops of 34 fastest reactions moved by 0.11 eV (11% of the barrier): four were lower by 0.1 to 0.5 eV, and three were higher, the worst by 0.8 and 1.2 eV. Once a slower reaction's top fell by 0.5 eV, which made it the fastest. Both searches share their potentials and their rules for sites, so they can miss the same path.", "Outside the rates, energies are electronic ones, extrapolated to no smearing, with no zero-point, thermal or entropy terms and no spin–orbit coupling. They hold for this slab and coverage, and the slab's size wasn't varied for this case.", "The face is one ideal slab, without steps, defects or impurities other than any that its description names, and it carries one such molecule in each cell.", "These are calculated steps on ideal slabs, and no forecast of whether or where a film grows, even where the methods agree. A rule that we built on such steps called 22 of 50 published cases of selective deposition rightly (44%), where always saying “no selectivity” gets 25.", "The SiOCH slab may not be in its lowest form. "], "doubts": ["This is one patch of 1.5 nm² of one glass, whose sites differ from each other and from other patches'. It has strained small rings, and hollows about 5 Å deep. Its methyls are all on top, where a real low-k film also has them inside, and often pores."], "binding": {"value": {"quantity": "adsorption energy, which is negative where it binds. With its sign turned it's the barrier to desorption, if none lies in the way of adsorption", "eV": {"r²SCAN+rVV10": -0.84, "HSE06-D3(BJ)": -0.92, "optB88-vdW": -0.98, "rev-vdW-DF2": -0.81, "ωB97M-V": -0.82}, "agreement": "The slab's 5 methods with dispersion agree on the sign, and span 0.17 eV, or 20% of r²SCAN+rVV10's value."}, "relaxed_poses_above_the_lowest_in_r²SCAN+rVV10_eV": "0.00, 0.00, 0.00, 0.00, 0.28, 0.29. These are the relaxations' own energies, before any search for a lower magnetic state.", "held_by": "1 hydrogen bond between its N and the face's H", "shortest_distances_Å": {"its N to the face's H": 1.63}, "states": {"the surface alone": {"bonded_neighbours_Å": {"O106": "H107 0.96, Si71 1.62", "H107": "O106 0.96"}, "bader_charges_e": {"O106": -1.43, "H107": 0.61}, "gap_eV": {"r²SCAN+rVV10": 6.29, "HSE06-D3(BJ)": 7.33}, "band_edges_from_the_vacuum_eV": {"r²SCAN+rVV10": {"highest_filled": -7.73, "lowest_empty": -1.43}, "HSE06-D3(BJ)": {"highest_filled": -8.57, "lowest_empty": -1.24}}, "dipole_e_Å": -0.13}, "the free molecule": {"bonded_neighbours_Å": {"N113": "C112 1.33, C114 1.33"}, "bader_charges_e": {"N113": -1.24}, "homo_lumo_gap_eV": {"r²SCAN+rVV10": 4.56, "HSE06-D3(BJ)": 5.78}}, "the bound molecule": {"bonded_neighbours_Å": {"O106": "H107 1.01, Si71 1.59", "H107": "O106 1.01", "N113": "C112 1.33, C114 1.34"}, "bader_charges_e": {"O106": -1.52, "H107": 0.64, "N113": -1.3, "sum over the atoms from the gas": 0.08}, "gap_eV": {"r²SCAN+rVV10": 4.91, "HSE06-D3(BJ)": 5.88}, "dipole_e_Å": 0.1}}, "vibrations": {"method": "r²SCAN+rVV10, harmonic, with imaginary wavenumbers written as negative", "moving_atoms": "C5H6N", "zero_point_energy_less_the_reactants_eV": 0.04, "wavenumbers_per_cm": [3202, 3188, 3180, 3159, 3146, 2752, 1635, 1617, 1516, 1480, 1385, 1329, 1239, 1176, 1153, 1094, 1092, 1056, 1034, 1017, 998, 976, 956, 892, 765, 711, 665, 636, 415, 382, 111, 80, 56, 54, 50, 23]}, "positions_Å": "Si71 10.13 12.71 14.52; O106 10.86 12.90 15.92; H107 11.86 12.78 16.00; C110 15.98 13.31 17.26; C111 15.27 12.20 17.69; C112 14.02 11.97 17.15; N113 13.47 12.77 16.24; C114 14.15 13.83 15.82; C115 15.42 14.14 16.30; H116 16.97 13.52 17.65; H117 15.69 11.52 18.42; H118 13.42 11.11 17.46; H119 13.67 14.46 15.08; H120 15.95 15.00 15.92"}, "rates": {"about": "Rates are by transition-state theory, from each named method's energies on r²SCAN+rVV10's structures, with a value for each temperature. The spread is the range of the methods' logarithms. rev-vdW-DF2 and optB88-vdW are close kin, so their agreement shows little. Gases are ideal, with their translation, rigid rotation, symmetry number and spin. Calculated vibrations are r²SCAN+rVV10's harmonic ones, of the whole molecule and of the surface's light atoms that it engages. A small imaginary one counts as real, and any under 50 cm⁻¹ is raised to that. Every site is taken to cover 0.2 nm², to match the calculated one, to ignore its neighbours and to trap each molecule that strikes it while it's empty. Desorption follows from that by detailed balance. “At once” marks a constant over kT/h, about 10¹³ s⁻¹, where this theory fails and no spread is given. Tunnelling, other conformers and a weakly bound molecule's free gliding are left out, so the spread isn't the whole error. These are single steps on an ideal face, and not rates of growth.", "celsius": [150, 250, 350, 450], "gas_pressure_Pa": 10, "log10_collisions_with_a_site_per_second": [4.5, 4.4, 4.4, 4.3], "the_whole_molecule": {"vibrations": "calculated", "entropy_of_adsorption_J_per_mol_K_at_250_C_and_1_bar": -160, "desorption": {"log10_prefactor_per_second_at_250_C": 16.6, "arrhenius_activation_energy_eV_at_250_C": {"r²SCAN+rVV10": 0.74, "rev-vdW-DF2": 0.71, "optB88-vdW": 0.88, "HSE06-D3(BJ)": 0.82, "ωB97M-V": 0.72}, "log10_rate_constant_per_second": {"r²SCAN+rVV10": [7.7, 9.4, 10.6, 11.4], "rev-vdW-DF2": [8.1, 9.7, 10.8, 11.6], "optB88-vdW": [6.1, 8.1, 9.4, 10.4], "HSE06-D3(BJ)": [6.7, 8.6, 9.9, 10.8], "ωB97M-V": [8.0, 9.6, 10.7, 11.5], "spread": [2.0, 1.6, 1.4, 1.2]}}, "log10_share_of_sites_taken_if_it_did_not_react": {"r²SCAN+rVV10": [-3.3, -5.0, -6.2, -7.0], "rev-vdW-DF2": [-3.6, -5.3, -6.4, -7.2], "optB88-vdW": [-1.6, -3.7, -5.1, -6.0], "HSE06-D3(BJ)": [-2.3, -4.2, -5.5, -6.4], "ωB97M-V": [-3.5, -5.2, -6.3, -7.2], "spread": [2.0, 1.6, 1.3, 1.2]}}}, "run_times": ["placing of the adsorbate's starts, by geometry alone: 4 s on 4 vCPUs (AMD EPYC).", "relaxations with a learned potential, and not DFT, 2 runs (120 atoms): 3 to 46 s each on one shared H100.", "anneals by molecular dynamics, and relaxations with a learned potential, and not DFT (120 atoms): 32 s on one shared H100.", "search for poses with the learned potential PET-MAD-S 1.6.0 and D3 (120 atoms): 1,470 s on 16 vCPUs (Intel Xeon).", "r²SCAN+rVV10 relaxation, with the learned potential PET-MAD choosing the steps, 8 runs (109 to 120 atoms): 37 to 62 s each on 16 vCPUs (AMD EPYC).", "r²SCAN+rVV10 single point, with a search for lower electronic states, 3 runs (109 to 120 atoms): 43 to 78 s each on 16 vCPUs (AMD EPYC).", "r²SCAN+rVV10 relaxation of a molecule in the DFT code, with the learned potential PET-MAD choosing the steps (11 atoms): 21 s on 8 vCPUs (AMD EPYC).", "r²SCAN+rVV10 single point of a molecule in the DFT code, with a search for lower electronic states (11 atoms): 37 s on 8 vCPUs (AMD EPYC).", "r²SCAN+rVV10 force constants by finite differences in the DFT code, 2 runs (109 to 120 atoms): 58 to 594 s each on 16 vCPUs (AMD EPYC).", "r²SCAN+rVV10 force constants by finite differences in the DFT code (11 atoms): 182 s on 8 vCPUs (AMD EPYC).", "rev-vdW-DF2 single point, with a search for lower electronic states, 2 runs (109 to 120 atoms): 36 s each on 16 vCPUs (AMD EPYC).", "optB88-vdW single point, with a search for lower electronic states, 2 runs (109 to 120 atoms): 33 to 43 s each on 16 vCPUs (AMD EPYC).", "HSE06-D3(BJ) single point, with a search for lower electronic states, 2 runs (109 to 120 atoms): 15 s each on one H200.", "ωB97M-V single point, with a search for lower electronic states, 2 runs (109 to 120 atoms): 31 to 36 s each on one H200.", "rev-vdW-DF2 single point of a molecule in the DFT code, with a search for lower electronic states (11 atoms): 18 s on 8 vCPUs (AMD EPYC).", "optB88-vdW single point of a molecule in the DFT code, with a search for lower electronic states (11 atoms): 22 s on 8 vCPUs (AMD EPYC).", "HSE06-D3(BJ) single point of a molecule in the DFT code, with a search for lower electronic states (11 atoms): 22 s on 8 vCPUs (AMD EPYC).", "ωB97M-V single point of a molecule in the DFT code, with a search for lower electronic states (11 atoms): 49 s on 8 vCPUs (AMD EPYC)."]}